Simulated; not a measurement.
{"formula": "RbMgUCl6", "space_group": "P-31c", "property": "orbital make-up of the electronic states", "method": {"name": "r²SCAN+U (U = 1 eV on uranium), with Löwdin's projections of the states", "program": "dft", "known_error": "We haven't tested it with a U on an f shell, and without a U another choice of orbitals often changes a share by 10 to 60% of itself, and typically moves a centre by 0.1 eV, or by 0.3 for an early metal's d and 0.7 for a metal's p."}, "notes": ["The DFT code projects the states on free atoms' orbitals, made orthogonal by Löwdin's method, and our own script averages over energy, so counts and shares are approximate.", "A shell's centre is the mean energy of the middle 80% of its filled states, over all its element's atoms, and its marks are the means around their 10% and 90% points. Its count includes its share of the bonds, so a formally empty shell has one too.", "Energies are from the valence-band top, and states are counted down to −12 eV, or −17 for Rb 4p, U 6d and Cl 3p. A shell may have gaps between its marks, so its centre is a mean and needn't be a level. Weight in a distant band can pull a mark far out, and the centre too.", "The U lowers the filled states of the shell that it acts on and raises the empty ones, so these figures depend on its size.", "In reality the 5f states of U are much changed by spin–orbit coupling and by correlation, which are left out, so their figures are only a rough guide.", "The shares of the highest filled and the lowest empty state are means over any states that are degenerate with them. Those within 0.3 eV can differ, since a flatter band nearby can outweigh that state.", "The rest of the states lies in shells that aren't named, such as most elements' outer s, or in no orbital, as between the atoms. Most metals' empty p shells aren't projected on, so their neighbours' counts and shares take in part of that weight.", "The d shell of U is wide enough to take in part of the neighbours' states, so its weight in the filled states can be too high.", "These states are calculated without spin–orbit coupling, which would split Rb 4p.", "The remaining notes are on the crystal's structure and ground state.", "The ground state's moments on uranium are the spins alone, without the orbital moments that spin–orbit coupling brings. The real moments on uranium, and their order, may be quite different, or they may vanish.", "In our tests on UO₂, CeO₂ and CeF₃, the gap in r²SCAN+U was about 1 to 3 eV too narrow (against the measured gaps in Chen and Kaltsoyannis, J. Phys. Chem. C 126, 11426, 2022; Lukens et al., Chemical Science, 2023; and Itoh et al., Journal of Luminescence, 2009).", "With spin–orbit coupling a gap in r²SCAN+U is usually too narrow, so it needn't be nearer the real one than the gap without.", "r²SCAN+U can choose the wrong magnetic order, or give one to a crystal that really has none."], "caution": "The crystal's structure or ground state is in some doubt; see the notes after the results.", "values": {"filled_shells": {"Rb 4p": {"electrons_per_atom": 6.0, "centre_eV": -11.32, "lower_mark_eV": -11.3, "upper_mark_eV": -11.3}, "U 6d": {"electrons_per_atom": 1.6, "centre_eV": null, "lower_mark_eV": null, "upper_mark_eV": -3.8}, "U 5f": {"electrons_per_atom": 3.2, "centre_eV": -0.06, "lower_mark_eV": -2.1, "upper_mark_eV": 0.0}, "Cl 3p": {"electrons_per_atom": 5.6, "centre_eV": -4.1, "lower_mark_eV": -5.2, "upper_mark_eV": -3.4}}, "shares_within_0.3_eV_of_the_valence_band_top_percent": {"U 5f": 96, "Cl 3p": 3, "the rest": 1}, "shares_within_0.3_eV_of_the_conduction_band_bottom_percent": {"U 5f": 74, "U 6d": 15, "Cl 3p": 4, "the rest": 6}, "shares_of_the_highest_filled_state_percent": {"U 5f": 96, "Cl 3p": 4, "the rest": 1}, "shares_of_the_lowest_empty_state_percent": {"U 5f": 55, "U 6d": 34, "Cl 3p": 3, "the rest": 9}, "other_spins_edge_below_the_valence_band_top_eV": 3.27, "other_spins_edge_above_the_conduction_band_bottom_eV": 0.33, "top_and_bottom_have_opposite_spins": false}, "structure": {"cell": {"a": 6.939, "c": 14.219}, "sites": [["Rb", "2b", 0, 0, 0], ["Mg", "2c", "1/3", "2/3", 0.25], ["U", "2d", "2/3", "1/3", 0.25], ["Cl", "12i", 0.0275, 0.3843, 0.1458]], "relaxed_in": "r²SCAN+U (U = 1 eV on uranium)", "starting_structure": "a calculated one from the Alexandria database"}, "ground_state": {"method": "r²SCAN+U", "program": "dft", "energy_above_hull_meV_per_atom": 41, "magnetic_order": "ferromagnetic", "kind_of_order_is_decided_in_this_method": false}, "notes_on_the_results": {"notes": ["Part of U 6d lies far down, among the s bands, which pull its lower mark down to −16.3 eV, and can pull its centre too, which comes out at −6.79 eV, so neither is given as a value.", "The highest energy at which Rb 4p holds most of the states is −11.29 eV, and the next band begins 5.35 eV above that.", "The remaining notes are on the crystal's structure and ground state.", "The magnetic order is undecided, since the lowest states are too close to rank with confidence.", "The electrons with a U may settle in several states, and this is the lowest that a search found in this cell."]}, "run_times": {"this_property": ["r²SCAN+U single point with density of states (18 atoms, 48 k-points, 324-point k-mesh for the density of states, spin-polarised): 65 s on 16 vCPUs (Intel Xeon)."]}}